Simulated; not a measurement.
{"formula": "Y2AlSnC", "space_group": "P4/mmm", "property": "relaxed structure and formation energy", "method": {"name": "r²SCAN", "program": "dft", "known_error": "On alloys and other crystals with few anions or none in our tests, it missed measured formation enthalpies by 0.05 eV per atom and volumes by 1.5% on average. Its competing phases and elements may have used any of our builds. Put on one zero, their energies agreed within 0.13 meV per atom in nine of ten, but about one magnetic run in fifty ended in another state."}, "notes": ["A learned potential took the relaxation's first steps, and DFT finished it. No distortion of lower symmetry was looked for, except any that an order of spins or orbitals brings, so the crystal may be unstable against one.", "The values with spin–orbit coupling rest on a further run, with no atom moved. All the others leave it out.", "The hull is built from a list of measured and predicted phases of these elements, in the same method. Most of those were relaxed by a learned potential and then loosely by DFT, which in a few left the potential's cell as it was.", "In our tests the cohesive energies of 22 transition metals missed by 0.4 eV per atom on average, and a compound carries its elements' errors in proportion.", "The states at the Fermi level are averaged over about 0.1 eV.", "Our list of phases has no other structure of this formula, so none was compared.", "r²SCAN puts grey tin, the reference for Sn, about 0.1 eV per atom too far below white tin, the metal (against the real difference in Mehl et al., arXiv:2010.07168). So a metal's formation energy can be about 0.1 eV too high for each Sn atom, as our fit to measured intermetallics also finds, with a wide scatter. That changes its energy above the hull only where elemental Sn is a competing phase."], "values": {"formation_energy_eV_per_atom": -0.57, "energy_above_hull_meV_per_atom": 118, "cohesive_energy_eV_per_atom": 5.11, "band_gap_eV": 0.0, "states_at_fermi_level_per_eV_per_atom": 0.49, "unenhanced_sommerfeld_coefficient_mJ_per_K2_per_mol_of_atoms": 1.15, "density_g_per_cm3": 5.49, "volume_Å3_per_atom": 20.3, "magnetic_order": "none", "formation_energy_with_spin_orbit_eV_per_atom": -0.571, "band_gap_with_spin_orbit_eV": 0.0, "states_at_fermi_level_with_spin_orbit_per_eV_per_atom": 0.49, "dimensions_of_bonding": 3, "is_polar": false, "nearest_neighbours_Å": {"Al–C": 2.02, "Y–C": 2.51, "Y–Sn": 3.22}, "neighbours": {"Y": "2 C at 2.51 Å (180° apart), 4 Al at 3.22 Å, 4 Sn at 3.22 Å and 4 Y at 3.55 Å", "Al": "2 C at 2.02 Å (180° apart) and 8 Y at 3.22 Å", "Sn": "8 Y at 3.22 Å", "C": "2 Al at 2.02 Å (180° apart) and 4 Y at 2.51 Å [CAl₂Y₄ octahedron]"}, "shortest_distances_of_other_pairs_Å": {"Al–Sn": 3.55}, "lowest_mixture_of_other_formulas": [{"formula": "YAl3C3", "space_group": "P6_3mc", "share_of_atoms": 0.35, "formation_energy_eV_per_atom": -0.433, "structure_is_from": "the Materials Project"}, {"formula": "Y4Sn2C", "space_group": "I4/mmm", "share_of_atoms": 0.35, "formation_energy_eV_per_atom": -0.835, "structure_is_from": "OQMD"}, {"formula": "Y5Sn4", "space_group": "Pnma", "share_of_atoms": 0.225, "formation_energy_eV_per_atom": -0.891, "structure_is_from": "the Materials Project"}, {"formula": "YAl2", "space_group": "Fd-3m", "share_of_atoms": 0.075, "formation_energy_eV_per_atom": -0.581, "structure_is_from": "the Materials Project"}], "energy_above_that_mixture_meV_per_atom": 118}, "structure": {"cell": {"a": 5.017, "c": 4.033}, "sites": [["Y", "2e", 0, 0.5, 0.5], ["Al", "1a", 0, 0, 0], ["Sn", "1c", 0.5, 0.5, 0], ["C", "1b", 0, 0, 0.5]], "relaxed_in": "r²SCAN", "before_relaxation": {"source": "a calculated one from the Alexandria database", "space_group": "P4/mmm", "cell": {"a": 5.014, "c": 4.082}, "sites": [["Y", "2e", 0, 0.5, 0.5], ["Al", "1a", 0, 0, 0], ["Sn", "1c", 0.5, 0.5, 0], ["C", "1b", 0, 0, 0.5]]}}, "notes_on_the_results": {"notes": ["The formation energy is relative to hcp Y (ferromagnetic in r²SCAN, unlike the real metal; the moments lower that metal by about 40 meV per Y atom), fcc Al, grey Sn and graphite.", "No lower state came from starting with parallel or opposed spins."]}, "run_times": {"relaxation_and_ground_state": ["The learned potential PET-MAD, first guess at the structure, which DFT may not use (5 atoms): 9 s on 4 vCPUs (Intel Xeon).", "r²SCAN single point, 13 runs: from 5 s (5 atoms, 320 k-points, light settings) to 12 s (10 atoms, 160 k-points, spin-polarised, light settings) on 4 vCPUs (AMD EPYC), summing to 1.8 min.", "r²SCAN relaxation (5 atoms, 360 k-points, 5 steps): 8 s on 4 vCPUs (AMD EPYC).", "r²SCAN single point with band energies (5 atoms, 432 k-points, bands at 201 k-points): 10 s on 4 vCPUs (AMD EPYC).", "r²SCAN single point with density of states (5 atoms, 224 k-points, 1,792-point k-mesh for the density of states): 10 s on 4 vCPUs (AMD EPYC).", "r²SCAN+SOC single point with density of states (5 atoms, 224 k-points, 1,792-point k-mesh for the density of states): 11 s on 16 vCPUs (AMD EPYC).", "Together these used 12 vCPU-minutes."]}}